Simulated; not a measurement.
{"formula": "Ru2HfSi", "space_group": "P4/mmm", "property": "orbital make-up of the electronic states", "method": {"name": "r²SCAN, with Löwdin's projections of the states", "program": "our DFT code", "known_error": "In our tests on 61 crystals, our DFT code and VASP agreed within 0.05 eV on a centre and 1 point on a share nine times in ten, but another choice of orbitals often changes a share by 10 to 60% of itself, and typically moves a centre by 0.1 eV, or by 0.3 for an early metal's d and 0.7 for a metal's p."}, "notes": ["Our DFT code projects the states on free atoms' orbitals, made orthogonal by Löwdin's method, and our own script averages over energy, so counts and shares are approximate.", "A shell's centre is the mean energy of the middle 80% of its filled states, over all its element's atoms, and its marks are the means around their 10% and 90% points. Its count includes its share of the bonds, so a formally empty shell has one too.", "Energies are from the Fermi level, and states are counted down to −12 eV, or −17 for Hf 5d and Si 3p. A shell may have gaps between its marks, so its centre is a mean and needn't be a level. Weight in a distant band can pull a mark far out, and the centre too.", "Densities of states are of both spins, and are converged to about 5%, except beside narrow peaks and in dips. Those at the Fermi level are averaged over about 0.1 eV, so beside a steep edge they take in its tail.", "The rest of the states lies in shells that aren't named, such as most elements' outer s, or in no orbital, as between the atoms. Most metals' empty p shells aren't projected on, so their neighbours' counts and shares take in part of that weight.", "These states are calculated without spin–orbit coupling, which would split Hf 5d."], "values": {"filled_shells": {"Ru 4d": {"electrons_per_atom": 7.4, "centre_eV": -3.26, "lower_mark_eV": -5.6, "upper_mark_eV": -1.5}, "Hf 5d": {"electrons_per_atom": 2.9, "centre_eV": -3.92, "lower_mark_eV": -6.7, "upper_mark_eV": -1.5}, "Si 3p": {"electrons_per_atom": 2.7, "centre_eV": -4.81, "lower_mark_eV": -6.8, "upper_mark_eV": -2.3}}, "states_at_the_fermi_level_per_eV_per_atom": 0.067, "mean_states_per_eV_per_atom_in_ranges_from_the_fermi_level": {"−1.5 to 0 eV": 0.35, "−0.3 to 0 eV": 0.029, "0 to 0.3 eV": 0.24, "0 to 1.5 eV": 0.53}, "shares_at_the_fermi_level_percent": {"Ru 4d": 69, "Si 3p": 9, "Hf 5d": 4, "the rest": 18}, "states_at_the_fermi_level_per_eV_per_atom_of_its_element": {"Ru 4d": 0.093, "Hf 5d": 0.01, "Si 3p": 0.024}}, "structure": {"cell": {"a": 4.279, "c": 3.173}, "sites": [["Ru", "2e", 0, 0.5, 0.5], ["Hf", "1a", 0, 0, 0], ["Si", "1c", 0.5, 0.5, 0]], "relaxed_in": "r²SCAN", "starting_structure": "a calculated one from the Open Quantum Materials Database"}, "ground_state": {"method": "r²SCAN", "program": "our DFT code", "energy_above_hull_meV_per_atom": 70, "magnetic_order": "none"}, "notes_on_the_results": {"notes": ["Within 1.5 eV of the Fermi level the density of states, per eV and atom and averaged over about 0.1 eV, is highest (0.97) at the lower end of that range. Within 1.5 eV of the Fermi level it is lowest (0.027) at −0.20 eV.", "The remaining notes are on the crystal's structure and ground state.", "The crystal lies 70 meV per atom above another structure of this formula, one from the Materials Project in space group Fm-3m."]}, "run_times": {"this_property": ["Our DFT code, r²SCAN single point with density of states (4 atoms, 704 k-points, 4,725-point k-mesh for the density of states): 26 s on 4 vCPUs (Intel Xeon)."]}}